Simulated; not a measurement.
{"formula": "BaVMoO6", "space_group": "C2", "property": "orbital make-up of the electronic states", "method": {"name": "r²SCAN+U (U = 1 eV on V and 2.7 eV on Mo), with Löwdin's projections of the states", "program": "our DFT code", "known_error": "In our tests on eleven compounds of Cr to Ni, VASP's U, which acts on other orbitals than our DFT code's, gave the d states 1 to 9 points more of the valence edge, in one made the lowest empty state another band's, and moved the d states' centre up by up to 0.4 eV and the anion's p down by up to 0.6 in the five where those were compared, while another choice of orbitals often changes a share by 10 to 60% of itself."}, "notes": ["Our DFT code projects the states on free atoms' orbitals, made orthogonal by Löwdin's method, and our own script averages over energy, so counts and shares are approximate.", "A shell's centre is the mean energy of the middle 80% of its filled states, over all its element's atoms, and its marks are the means around their 10% and 90% points. Its count includes its share of the bonds, so a formally empty shell has one too.", "What a shell has below the lowest energy that is counted, as in the 2s bands of N, O and F, is left out, so its count can be short.", "Energies are from the valence-band top, and states are counted down to −12 eV, or −17 for Ba 5p. A shell may have gaps between its marks, so its centre is a mean and needn't be a level. Weight in a distant band can pull a mark far out, and the centre too.", "The U lowers the filled states of the shell that it acts on and raises the empty ones, so these figures depend on its size.", "The shares of the highest filled and the lowest empty state are means over any states that are degenerate with them. Those within 0.3 eV can differ, since a flatter band nearby can outweigh that state.", "The rest of the states lies in shells that aren't named, such as most elements' outer s, or in no orbital, as between the atoms. Most metals' empty p shells aren't projected on, so their neighbours' counts and shares take in part of that weight.", "The empty d shell of Ba is projected on for the shares, and not for the counts.", "The d shell of Ba is wide enough to take in part of the neighbours' states, so its weight in the filled states can be too high.", "These states are calculated without spin–orbit coupling, which would split Ba 5p.", "The remaining notes are on the crystal's structure and ground state.", "r²SCAN+U can choose the wrong magnetic order, or give one to a crystal that really has none.", "A U can give moments to a compound with one d electron that really has none, as it does the metal SrVO₃, and VO₂, whose ions really pair."], "caution": "The crystal's structure or ground state is in some doubt; see the notes after the results.", "structure": {"cell": {"a": 5.072, "b": 9.17, "c": 5.65, "beta": 92.17}, "sites": [["Ba", "2a", 0, 0, 0], ["V", "2b", 0, 0.3418, 0.5], ["Mo", "2b", 0, 0.6654, 0.5], ["O", "4c", 0.109, 0.5036, 0.3135], ["O", "4c", 0.2091, 0.2042, 0.2986], ["O", "4c", 0.2083, 0.7986, 0.3056]], "relaxed_in": "r²SCAN+U (U = 1 eV on V and 2.7 eV on Mo)", "starting_structure": "a calculated one from the Alexandria database"}, "values": {"filled_shells": {"Ba 5p": {"electrons_per_atom": 5.9, "centre_eV": -11.68, "lower_mark_eV": -11.7, "upper_mark_eV": -10.8}, "V 3d": {"electrons_per_atom": 2.9, "centre_eV": -3.69, "lower_mark_eV": -6.1, "upper_mark_eV": -0.1}, "Mo 4d": {"electrons_per_atom": 3.3, "centre_eV": -5.72, "lower_mark_eV": -6.3, "upper_mark_eV": -3.3}, "O 2p": {"electrons_per_atom": 4.9, "centre_eV": -3.75, "lower_mark_eV": -6.1, "upper_mark_eV": -2.1}}, "shares_within_0.3_eV_of_the_valence_band_top_percent": {"V 3d": 67, "O 2p": 23, "Mo 4d": 7, "Ba 5d": 1, "the rest": 2}, "shares_within_0.3_eV_of_the_conduction_band_bottom_percent": {"V 3d": 49, "Mo 4d": 28, "O 2p": 19, "Ba 5d": 1, "the rest": 3}, "shares_of_the_highest_filled_state_percent": {"V 3d": 67, "O 2p": 28, "Mo 4d": 3, "Ba 5d": 1, "the rest": 2}, "shares_of_the_lowest_empty_state_percent": {"V 3d": 54, "Mo 4d": 25, "O 2p": 18, "Ba 5d": 1, "the rest": 2}, "other_spins_edge_below_the_valence_band_top_eV": 1.64, "other_spins_edge_above_the_conduction_band_bottom_eV": 0.39, "top_and_bottom_have_opposite_spins": false}, "ground_state": {"method": "r²SCAN+U", "program": "our DFT code", "energy_above_hull_meV_per_atom": 91, "magnetic_order": "ferromagnetic", "kind_of_order_is_decided_in_this_method": false}, "notes_on_the_results": {"notes": ["The highest energy at which Ba 5p holds most of the states is −11.54 eV, and the next band begins 5.00 eV above that.", "The remaining notes are on the crystal's structure and ground state.", "The magnetic order is undecided, since the lowest states are too close to rank with confidence.", "The gap depends on the order: in r²SCAN+U and on the same k-points, another state, with opposed spins and no net moment, has a gap that is 0.07 eV wider.", "The electrons with a U may settle in several states, and this is the lowest that a search found in this cell."]}, "run_times": {"this_property": ["Our DFT code, r²SCAN+U single point with density of states, 2 runs (9 atoms, 180 k-points, 1,690-point k-mesh for the density of states, spin-polarised): 64 to 68 s each on 16 vCPUs (AMD EPYC).", "Of these, the runs added for the analysis of the shells (methods run: r²SCAN+U) used 17 vCPU-minutes.", "Of these, the runs added for the analysis of the band edges (methods run: r²SCAN+U) used 18 vCPU-minutes.", "A calculation may also rest on runs that weren't added for it."]}}